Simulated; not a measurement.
{"formula": "TlTaS3", "space_group": "Pnma", "property": "point defect", "of": {"defect": "Gd on Tl's site"}, "method": {"name": "r²SCAN supercell at one k-point, searched from several starting structures in PBEsol, corrected for its size, and set against HSE06's band edges, with the 4f electrons of Gd held in the core, as many as Gd³⁺ has, but put in the valence for a final correction to the energy", "program": "VASP 6.6.1, with our DFT code for the band edges and the permittivity, and pydefect 0.10.1 for the correction", "known_error": "This sort of defect wasn't checked systematically, but donors' levels deeper than 0.1 eV were 0.4 eV from measured ones on average, and anion vacancies' 0.6 eV; any level at which the 4f shell of Gd gains or loses an electron is missing, and so is any charge that needs one; formation energies were 0.5 eV off for Schottky and Frenkel pairs, nearly all in halides, and a like calculation of neutral oxygen vacancies was 0.8 eV off. The correction for Gd's 4f electrons hasn't been checked against measurement."}, "notes": ["Only the nearest neighbours are listed, so longer bonds may be left out."], "caution": "The crystal's structure or ground state is in some doubt; see the notes after the results.", "values": {"host_band_gap_eV": 1.09, "stable_charges": [2, 1, 0], "further_charges_may_be_stable": true, "transition_levels": [{"charges": "+2/+1", "above_valence_band_eV": 1.07, "below_conduction_band_eV": 0.02, "kind": "shallow donor"}, {"charges": "+1/0", "above_valence_band_eV": 1.09, "below_conduction_band_eV": 0.0, "kind": "shallow donor"}], "formation_energy_with_fermi_level_at_valence_band_top_eV": {"+2": -0.87, "+1": 0.2, "0": 1.29}, "formation_energy_with_fermi_level_in_mid_gap_eV": 0.22, "growth_for_these_energies": {"favours_the_defect": "most", "chemical_potentials_from_elements_at_0_K_eV": {"Gd": -5.64, "Tl": -1.02}, "in_equilibrium_with": ["solid TlTa₃S₆ (structure by analogy)", "solid Gd₂S₃ from the Materials Project"]}}, "structure": {"cell": {"a": 9.34, "b": 3.519, "c": 14.456}, "sites": [["Tl", "4c", 0.0253, 0.25, 0.1726], ["Ta", "4c", 0.3389, 0.25, 0.9305], ["S", "4c", 0.2461, 0.25, 0.7875], ["S", "4c", 0.3082, 0.25, 0.5], ["S", "4c", 0.479, 0.25, 0.0982]], "relaxed_in": "r²SCAN", "starting_structure": "a measured one from the Crystallography Open Database"}, "ground_state": {"method": "r²SCAN", "program": "our DFT code", "energy_above_hull_meV_per_atom": 0, "magnetic_order": "none"}, "notes_on_the_results": {"notes": ["Charges from +2 to 0 were calculated, in a supercell of 60 atoms whose images lie 10.0 Å apart. There, at one mean-value k-point, away from Γ, VASP relaxed twelve defect structures with PBEsol, and then, with r²SCAN, the best at each charge that the defect held. A relaxation stops, often at its first step in the second functional, once it is predicted to gain under 4 meV more in the first or 8 meV in the second, and that gain is counted. One that runs out of steps may have up to 50 meV left. The size correction (after Kumagai and Oba) uses a static permittivity of 20 to over 200 by axis.", "Aligned by the mean electrostatic potential, HSE06's valence-band top lies 0.21 eV below r²SCAN's, and its conduction-band bottom 0.16 eV above r²SCAN's, whose gap is 0.73 eV with the supercell's settings. These values leave out spin–orbit coupling, which hardly changes the ground state's gap. Unless it is said below, a deep level stays put while those edges move, so its depth changes by that edge's shift.", "The level (+2/+1) is shallow: no deeper state of its electron was found by a search that began in PBEsol, and a hydrogen-like model with a calculated band mass of 0.73 free-electron masses binds it by roughly 0.018 eV. The level (+1/0) is shallow: no deeper state of its electron was found by a search that began in PBEsol, and a hydrogen-like model with a calculated band mass of 0.73 free-electron masses binds it by under 0.01 eV.", "At a charge of +2, it has 6 S at 2.75 to 3.03 Å and 1 Tl at 3.69 Å, where Tl had 8 S at 3.14 to 3.43 Å and 2 Tl at 3.52 Å (of which 1 Tl is now 3.73 Å away and 2 S are now 3.96 to 3.98 Å away), and lies 0.7 Å off the site.", "The 4f electrons of Gd are held in the core, so any band edge, level or trapping that they would bring is left out. But the competing phases have those electrons in the valence. So VASP repeated the finished supercell that way at a charge of +2, with the atoms held and seven more unpaired electrons, and likewise the ferromagnetic metal. That moved the formation energy by +0.12 eV at +2, which the energies here include. The change at +2 is taken to hold at charges of +1 and 0 too, where Gd's own state is much the same. No run was made at a negative charge, since the search stops where PBEsol shows no level of the defect's own for more electrons, so such a state isn't ruled out.", "With the Fermi level less than 0.44 eV above the valence-band top its energy is below zero, so it would form until it had pushed the Fermi level back.", "The remaining notes are on the crystal's structure and ground state.", "Without spin–orbit coupling, a narrow gap in r²SCAN of a compound of Sb, Te, Hg or Tl can be too wide as well as too narrow."]}, "run_times": {"this_property": ["Our DFT code, r²SCAN single point (20 atoms, 20 k-points): 9 s on 4 vCPUs (AMD EPYC).", "Our DFT code, r²SCAN single point (20 atoms, 84 k-points): 19 s on 4 vCPUs (AMD EPYC).", "Our DFT code, HSE06 single point with band energies (20 atoms, 32 k-points, bands at 3 k-points): 2.1 min on 32 vCPUs (AMD EPYC).", "Our DFT code, HSE06 single point (20 atoms, 32 k-points): 93 s on 32 vCPUs (AMD EPYC).", "Our DFT code, r²SCAN single point with band energies (20 atoms, 48 k-points, bands at 4 k-points): 17 s on 4 vCPUs (AMD EPYC).", "Our DFT code, r²SCAN DFPT Γ-point phonons, permittivity and Born charges with their ground state (20 atoms, 84 k-points, 384-point k-mesh for the density and further k-points of its own for the field's response): 4.6 min on 16 vCPUs (AMD EPYC).", "Our DFT code, r²SCAN DFPT Γ-point phonons with their ground state (20 atoms, 330 k-points): 4.2 min on 16 vCPUs (AMD EPYC).", "pydefect, finite-size charge corrections, 18 runs: 2 to 10 s each on 4 vCPUs, summing to 82 s.", "Its runs, timed or not, include those on the perfect crystal, and any on an element, but not those behind its hull of competing phases."]}}